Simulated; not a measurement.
{"formula": "Zr2CoCu", "space_group": "Amm2", "property": "magnetocrystalline anisotropy and orbital moments", "method": {"name": "r²SCAN with spin–orbit coupling, in the projected form, by second variation, summed by tetrahedra", "program": "dft", "known_error": "On 20 ferromagnetic metals in our tests, given their measured structures and orders, it had the measured easy direction for 16 and the anisotropy constant within a factor of two for 10, but another order can reverse its sign. r²SCAN has no unique form for spins that can tilt. On 60 random magnets with small cells, in the DFT code but with smearing, older PAW data and coarser k-meshes, the spin–orbit part in its multicollinear form, which we trust less, differed from the projected form's by a median of 21%, and had the other sign for 6. In the projected form, second variation came within 10% of self-consistent runs for 56 of the 58 of those that had both."}, "notes": ["The anisotropy is for 0 K, and includes the dipolar energy. We haven't tested the orbital moments against measurements.", "The remaining notes are on the crystal's structure and ground state.", "r²SCAN puts the magnetic metals Cr, Fe and Co too low in energy beside many of their compounds, so one that has been made can seem unstable, most of all where that element is among its competing phases.", "r²SCAN can give a metal moments that are too large, or that the real one lacks, and can choose the wrong order."], "caution": "The crystal's structure or ground state is in some doubt; see the notes after the results.", "values": {"anisotropy_constant_MJ_per_m3": 0.15, "anisotropy_energy_meV_per_magnetic_atom": 0.062, "easy_axis": "c", "hard_axis": "b", "direction_is_clear_of_the_k_point_error": true, "orbital_moments_μB": {"spins along c": {"Co": 0.049}, "spins along a": {"Co": 0.049}}}, "structure": {"cell": {"a": 4.171, "b": 3.255, "c": 10.025}, "sites": [["Zr", "2a", 0, 0, 0], ["Zr", "2b", 0.5, 0, 0.28], ["Co", "2a", 0, 0, 0.7227], ["Cu", "2b", 0.5, 0, 0.5598]], "relaxed_in": "r²SCAN", "starting_structure": "a calculated one, made by putting other elements into a structure from the Materials Project or the Crystallography Open Database and relaxing it with the learned potential PET-OMat"}, "ground_state": {"method": "r²SCAN", "program": "dft", "energy_above_hull_meV_per_atom": 44, "magnetic_order": "antiferromagnetic"}, "notes_on_the_results": {"notes": ["In the calculated order, spins are parallel out to 3.25 Å, and opposed in all of the Co–Co pairs at 4.17 Å and in all at 5.27 Å. The real crystal's pattern can be another.", "Spin–orbit coupling is added to the collinear state by second variation. In r²SCAN the spin moments within atomic spheres are Co ±1.16 μB.", "The easiest direction is c. Spins along a cost 0.062 meV per magnetic atom more, and along b, the hardest, 0.093. The barrier between the first two is K = 0.147 MJ/m³, to within about 0.007 from the k-points and how they are summed.", "In meV per magnetic atom, the energy along a less that along c is made of +0.060 from spin–orbit coupling in second variation with smearing, +0.000 from removing the smearing and +0.002 from the dipolar fields between the atoms (without a sample's shape). Half the change in each element's spin–orbit energy is Zr +0.021, Co +0.035, Cu +0.002. That splits what two elements cause together equally between them, and would add up to the first part if second order were exact.", "Orbital moments are means over a site's atoms, projected on orthogonalised (Löwdin) atomic orbitals, in second variation, and positive where parallel to the atom's spin.", "The dipolar part is summed over the spin density of the run without spin–orbit coupling. It leaves out each atom's field on itself, taking an atom to be all the points that lie nearest to it.", "In its projected form, r²SCAN sees the spin density only along the direction that is being tested, so a tilt of the spins away from that direction has no exchange field.", "The finest k-mesh has 3,000 points. The directions' energies are summed on it by tetrahedra, which have no smearing but converge more slowly with the k-mesh. The density, the spin and orbital moments and the elements' shares have a Gaussian smearing of 0.1 eV. The PAW data and the cutoff, of 561 eV, are the defaults of the DFT code.", "The remaining notes are on the crystal's structure and ground state.", "Another structure of this formula, one from OQMD in space group P2_1/m, lies 5 meV per atom below the crystal."]}, "run_times": {"this_property": ["r²SCAN single point (8 atoms, 375 k-points, spin-polarised): 50 s on 4 vCPUs (Intel Xeon).", "NumPy and SciPy, dipolar sum over the spin density: 3 s on 4 vCPUs (Intel Xeon).", "r²SCAN single point with force-theorem magnetic anisotropy, continued from the converged state (8 atoms, 375 k-points, 3,000-point k-mesh for the non-self-consistent bands, spin-polarised): 6.2 min on 4 vCPUs (Intel Xeon).", "Together these used 28 vCPU-minutes."]}}